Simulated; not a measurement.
{"formula": "Nb1.5Ta1.5B4", "space_group": "Immm", "property": "random alloy", "of": {"alloy": "(Nb1-xTax)3B4", "x": 0.5}, "method": {"name": "r²SCAN on a special quasirandom cell of 56 atoms, at 0 K and without the entropy of mixing", "program": "The DFT code, and icet 4.0 for the arrangement", "known_error": "We have no test on such alloys, and in our tests on eight alloys of two metals, the mixing energy missed the measured or fitted one by 17 meV per atom on average, and by 48 in Cu–Au."}, "notes": ["Neither end member was found to have moments, and the cell was calculated without spin.", "Nb is spread evenly over 2 kinds of site, though real atoms may prefer one.", "The formation energy is relative to bcc Nb, bcc Ta and α-rhombohedral B."], "structure": {"cell": {"a": 3.137, "b": 3.296, "c": 14.05}, "sites": [[{"Nb": 0.5, "Ta": 0.5}, "2a", 0, 0, 0], [{"Nb": 0.5, "Ta": 0.5}, "4j", 0.5, 0, 0.1851], ["B", "4i", 0, 0, 0.4358], ["B", "4j", 0.5, 0, 0.3671]], "relaxed_in": "r²SCAN", "starting_structure": "one between the relaxed Nb3B4 and Ta3B4, both begun in the structure of Nb3B4, which is a calculated one from the Materials Project"}, "values": {"mixing_energy_meV_per_atom": -2.3, "interaction_parameter_eV_per_shared_site": -0.021, "formation_energy_eV_per_atom": -0.834, "density_g_per_cm3": 10.38, "volume_Å3_per_atom": 10.38, "volume_above_vegards_law_percent": 0.0}, "ground_state": {"method": "r²SCAN", "program": "dft", "energy_above_hull_meV_per_atom": 8}, "notes_on_the_results": {"notes": ["Among measured and predicted phases the hull is of Ta2NbB4 (Immm) and Nb3B4 (Immm), and lies 10 meV per atom below the end members in this structure, from which the mixing energy is taken.", "The mixing energy takes the end members on the cell's own k-points, and would be −2.5 meV per atom with them on their usual meshes. In our tests on small cells of metals, the k-points left errors of up to 4 meV per atom in the mixing energy.", "The structure is the supercell's average, in Nb3B4's symmetry, and the atoms lie up to 0.01 Å from its sites. A learned potential took the relaxation's first steps, and DFT finished it."]}, "run_times": {"this_property": ["r²SCAN single point, 6 runs (7 atoms): from 5 s (480 k-points, light settings) to 35 s (1,440 k-points) on 4 vCPUs (AMD EPYC), summing to 75 s.", "r²SCAN relaxation (7 atoms, 512 k-points, 5 steps): 11 s on 4 vCPUs (AMD EPYC).", "r²SCAN relaxation (7 atoms, 1,296 k-points, 5 steps): 7 s on 16 vCPUs (AMD EPYC).", "r²SCAN single point with band energies (7 atoms, 640 k-points, bands at 512 k-points): 8 s on 16 vCPUs (AMD EPYC).", "The learned potential PET-MAD, first guess at the structure, which DFT may not use (7 atoms): 16 s on 4 vCPUs (AMD EPYC).", "r²SCAN single point, 6 runs (7 atoms): from 8 s (144 k-points, spin-polarised) to 41 s (1,440 k-points) on 4 vCPUs (Intel Xeon), summing to 1.8 min.", "r²SCAN single point (56 atoms, 180 k-points): 3.2 min on 16 vCPUs (Intel Xeon).", "r²SCAN relaxation (7 atoms, 512 k-points, 7 steps): 21 s on 4 vCPUs (Intel Xeon).", "r²SCAN relaxation, 2 runs (4 steps): 5 s (7 atoms, 1,296 k-points) and 2.1 min (56 atoms, 80 k-points) on 16 vCPUs.", "r²SCAN single point with band energies (7 atoms, 640 k-points, bands at 512 k-points): 10 s on 16 vCPUs (Intel Xeon).", "The learned potential PET-MAD, relaxations of the shaken end members, with the choice of their supercell (56 atoms): 25 s on 4 vCPUs (AMD EPYC).", "icet and the learned potential PET-MAD, search for a special quasirandom structure, and its relaxation to start DFT from (56 atoms): 26 s on 4 vCPUs (AMD EPYC).", "Together these used 1.9 vCPU-hours.", "Its runs, timed or not, include those on its pure end members."]}}